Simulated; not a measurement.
{"formula": "Ba2GdInTe5", "space_group": "Cmc2_1", "property": "relaxed structure and ground state", "method": {"name": "AM05", "program": "VASP 6.6.1", "in_general": "The crystal is relaxed with density functional theory in VASP, a plane-wave PAW code, using AM05, a GGA functional, with spin. DFT starts from a learned potential's guess (PET-MAD or PET-OMat) where that lies near the starting structure, and from the starting structure too where the guess goes far. A few collinear magnetic orders are tried wherever a moment survives, and the relaxation keeps the starting symmetry unless such an order lowers it. All this is at 0 K, for perfectly ordered crystals, without zero-point energy, spin–orbit coupling, a Hubbard U or long-range dispersion forces. VASP gives the energies, forces and stresses, and our own optimiser moves the atoms and the cell, with the stress corrected for the finite cutoff.", "caveats": ["Spin–orbit coupling, which is left out, may narrow this gap. In our tests on 257 tellurides, pooled over methods from PBE and r²SCAN to hybrids and G₀W₀, it took 0.2 eV off the gap in the median, and up to 0.6."]}, "caution": "Some of these results are doubtful; see the notes after them.", "values": {"volume_Å3_per_atom": 35.84, "density_g_per_cm3": 6.1, "formation_energy_eV_per_atom": -1.3, "band_gap_eV": 0.62, "least_direct_gap_eV": 0.62, "magnetic_order": "ferromagnetic", "net_spin_moment_μB_per_formula_unit": 7.0, "largest_atomic_spin_moment_μB": 6.89}, "structure": {"cell": {"a": 4.543, "b": 20.277, "c": 14.009}, "sites": [["Ba", "4a", 0, 0.1196, 0], ["Ba", "4a", 0, 0.1286, 0.3667], ["Gd", "4a", 0, 0.2086, 0.6652], ["In", "4a", 0, 0.4411, 0.245], ["Te", "4a", 0, 0.0502, 0.6254], ["Te", "4a", 0, 0.2925, 0.0194], ["Te", "4a", 0, 0.3092, 0.3205], ["Te", "4a", 0, 0.3561, 0.681], ["Te", "4a", 0, 0.4971, 0.9191]], "relaxed_in": "AM05", "starting_structure": "a measured one from the Crystallography Open Database", "before_relaxation": {"space_group": "Cmc2_1", "cell": {"a": 4.501, "b": 20.064, "c": 14.078}, "sites": [["Ba", "4a", 0, 0.1191, 0], ["Ba", "4a", 0, 0.1308, 0.3674], ["Gd", "4a", 0, 0.2091, 0.6648], ["In", "4a", 0, 0.4442, 0.2483], ["Te", "4a", 0, 0.0499, 0.631], ["Te", "4a", 0, 0.292, 0.0218], ["Te", "4a", 0, 0.3097, 0.3166], ["Te", "4a", 0, 0.3562, 0.6818], ["Te", "4a", 0, 0.4959, 0.9207]]}}, "measured": ["The calculation began from the structure of COD 4330903 (Yin et al., Inorganic Chemistry, 2012, doi:10.1021/ic301655e)."], "notes_on_the_results": {"notes": ["Relaxed Ba₂GdInTe₅: space group Cmc2_1, 18 atoms in the primitive cell, 35.84 Å³ per atom, 6.10 g/cm³", "Neighbours: Ba1 and Ba2 have 8 Te at 3.44 to 3.96 Å. Gd has 6 Te at 3.00 to 3.26 Å [GdTe₆ octahedron, angles 83 to 96°]. In has 4 Te (1 at 2.74, 2 at 2.83 and 1 at 2.87 Å) [InTe₄, with angles of 96, 106, 107 and 120°]. Te1 has 2 In at 2.83 Å (107° apart), 1 Gd at 3.26 Å and 2 Ba at 3.87 and 3.96 Å. Te2 has 2 Gd at 3.05 Å (96° apart) and 3 Ba (2 at 3.51 and 1 at 3.52 Å). Te3 has 1 In at 2.87 Å, 2 Gd at 3.17 Å and 3 Ba (2 at 3.68 and 1 at 3.72 Å). Te4 has 1 Gd at 3.00 Å and 4 Ba (2 at 3.44 and 2 at 3.47 Å). Te5 has 1 In at 2.74 Å and 4 Ba (2 at 3.49 and 2 at 3.55 Å). The shortest Gd–In distance is 3.95 Å.", "Formation energy: −1.300 eV per atom, from bcc Ba (space group Im-3m), hcp Gd (space group P6_3/mmc, antiferromagnetic in AM05, unlike the real metal), tetragonal In (space group I4/mmm) and trigonal Te (space group P3_121).", "Magnetism: undecided, since the lowest states are too close to rank with confidence. One has opposed spins and no net moment, and the results here are for another, which is ferromagnetic, with a net moment of 7.00 μB per formula unit (μ₀M = 0.253 T). The moments within atomic spheres, whose radii are about 0.4 of each atom's shortest bond and so grow with it, are Gd 6.89 μB.", "No state is clearly lower than this one, of those found from seven collinear starts. On the structure relaxed from parallel spins, rougher runs with fewer k-points give the states these energies in meV per Gd, by the share of Gd–Gd pairs that are opposed: all at 4.55 Å, half at 7.55 Å and half at 10.39 Å, −2.9; none at 4.55 Å, half at 7.55 Å and all at 10.39 Å, −0.7; none at 4.55 Å, none at 7.55 Å and all at 10.39 Å, −0.6; none at 4.55 Å, half at 7.55 Å and none at 10.39 Å, −0.5; parallel, 0. With each relaxed and with the full k-points, the lowest of them lies 0.3 meV per Gd below this state, which is too little to count. The gap depends on the order: in AM05 and on the same k-points, the other state, with opposed spins and no net moment, has a gap that is 0.09 eV wider. The list leaves out further states, from −0.4 up.", "Band gap (AM05): 0.62 eV, direct, at Γ. Both edges belong to the majority spin. Spin–orbit coupling, which is left out, may narrow this gap. In our tests on 257 tellurides, pooled over methods from PBE and r²SCAN to hybrids and G₀W₀, it took 0.2 eV off the gap in the median, and up to 0.6."]}, "run_times": {"this_calculation": ["The learned potential PET-OMat, first guess at the structure, which DFT may not use (18 atoms): 18 s on 4 vCPUs (AMD EPYC).", "VASP, AM05 single point, 11 runs (spin-polarised): from 2.9 min (18 atoms, 24 k-points, light settings) to 29 min (36 atoms, 12 k-points, light settings) on 32 vCPUs, summing to 2.3 h.", "The learned potential PET-OMat, finite-difference Hessian to precondition DFT's relaxation, 4 runs: from 11 s (36 atoms) to 14 s (18 atoms) on 4 vCPUs (AMD EPYC), summing to 51 s.", "VASP, AM05 relaxation, 4 runs (spin-polarised): from 20 min (18 atoms, 20 k-points, 4 steps) to 2.6 h (36 atoms, 20 k-points, 3 steps) on 32 vCPUs (AMD EPYC), summing to 5.5 h.", "VASP, AM05 single point with band energies (18 atoms, 40 k-points, bands at 70 k-points, spin-polarised): 45 min on 32 vCPUs (AMD EPYC).", "Together these used 275 vCPU-hours."]}}